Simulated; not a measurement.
{"formula": "ZnO", "space_group": "P6_3mc", "property": "relaxed structure and ground state", "method": {"name": "AM05", "program": "VASP 6.6.1", "in_general": "The crystal is relaxed with density functional theory in VASP, a plane-wave PAW code, using AM05, a GGA functional, with spin. DFT starts from a learned potential's guess (PET-MAD or PET-OMat) where that lies near the starting structure, and from the starting structure too where the guess goes far. A few collinear magnetic orders are tried wherever a moment survives, and the relaxation keeps the starting symmetry unless such an order lowers it. All this is at 0 K, for perfectly ordered crystals, without zero-point energy, spin–orbit coupling, a Hubbard U or long-range dispersion forces. VASP gives the energies, forces and stresses, and our own optimiser moves the atoms and the cell, with the stress corrected for the finite cutoff."}, "values": {"volume_Å3_per_atom": 11.84, "density_g_per_cm3": 5.71, "band_gap_eV": 0.82, "least_direct_gap_eV": 0.82, "magnetic_order": "none"}, "structure": {"cell": {"a": 3.236, "c": 5.222}, "sites": [["Zn", "2b", "1/3", "2/3", 0], ["O", "2b", "1/3", "2/3", 0.3791]], "relaxed_in": "AM05", "starting_structure": "a measured one from the Crystallography Open Database", "before_relaxation": {"space_group": "P6_3mc", "cell": {"a": 3.249, "c": 5.206}, "sites": [["Zn", "2b", "1/3", "2/3", 0], ["O", "2b", "1/3", "2/3", 0.379]]}}, "measured": ["Measured at 298 K: a = 3.249 Å and c = 5.206 Å (Schreyer et al., Journal of Applied Crystallography, 2014; COD 2300450). The relaxed volume is 0.5% smaller. In the measured cell, the relaxed fractional coordinates put every atom within 0.01 Å of its measured place."], "notes_on_the_results": {"notes": ["Relaxed ZnO: space group P6_3mc, 4 atoms in the primitive cell, 11.84 Å³ per atom, 5.71 g/cm³", "Neighbours: Zn has 4 O (3 at 1.97 and 1 at 1.98 Å) [ZnO₄ tetrahedron]. O has 4 Zn (3 at 1.97 and 1 at 1.98 Å). The shortest Zn–Zn distance is 3.21 Å.", "Elemental O couldn't be calculated in AM05, so there is no formation energy.", "Magnetism: no moments survive from a start with parallel spins.", "Band gap (AM05): 0.82 eV, direct, at Γ."]}, "run_times": {"this_calculation": ["VASP, AM05 single point, 3 runs (4 atoms): from 10 s (144 k-points, spin-polarised, light settings) to 13 s (486 k-points) on 16 vCPUs (AMD EPYC), summing to 35 s.", "The learned potential PET-OMat, finite-difference Hessian to precondition DFT's relaxation (4 atoms): 13 s on 4 vCPUs (AMD EPYC).", "VASP, AM05 relaxation (4 atoms, 245 k-points, 3 steps): 21 s on 16 vCPUs (AMD EPYC).", "VASP, AM05 single point with band energies (4 atoms, 486 k-points, bands at 221 k-points): 20 s on 16 vCPUs (AMD EPYC).", "Together these used 21 vCPU-minutes."]}}